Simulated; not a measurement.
{"property": "binding energies and charge levels of a defect pair", "host": "silicon", "formula": "Si", "space_group": "Fd-3m", "defect": "B on a site of Si next to P on a site of Si", "symbol": "B_Si–P_Si", "method": "The defects' values and the gaps are calculated by DFT, and not measured. The main ones are the hybrid HSE06's, with r²SCAN's beside them where those were obtained. The program is the DFT code, a plane-wave PAW code, at 420 eV, with one mean-value k-point in each supercell. In every functional the cell is held at r²SCAN's lattice, and the host's sites and the distances between them are r²SCAN's. At each charge r²SCAN relaxed many starts in the small cell (sites, bonds made or broken, spins and random moves), and the best of those in the main cell. HSE06 then relaxed the best few at the charges that might be stable, with further starts where a carrier might settle on one atom. In the main cell the lowest states' energies add r²SCAN's change from that k-point to a 2×2×2 mesh. Charged cells have Kumagai and Oba's correction (Phys. Rev. B 89, 195205), by our own code, with the static permittivity. Band edges are the perfect crystal's in the same functional, a hybrid's from a coarse mesh plus r²SCAN's change to a fine one, and they aren't shifted to the measured gap. As a check of the size, r²SCAN's lowest structures were relaxed again in the large cell. There is no spin–orbit coupling, dispersion term or vibrational energy. Each run's spin is collinear and fixed. Open shells with no net spin were tried only on dangling bonds in a covalent crystal, or where some moments had turned over by themselves. Holes on separate anions were mostly tried only with parallel spins, so their net spin is undecided.", "known_error": "Against 60 measured levels of pairs, most of them in Si and none a deep one in an oxide, this method's HSE06 missed by 0.09 eV on average and by at most 0.42, so close levels or spins may be in the wrong order, and 14 of the 60 came out metastable or at or beyond a band's edge. Against 18 measured binding energies HSE06 missed by 0.21 eV on average and by at most 0.74, nearly always binding too strongly. Other functionals' values weren't checked against measurements. Levels in wide-gap oxides and nitrides are probably less sure, since they move with the share of exact exchange. The large cell moved about 95% of r²SCAN's levels and bindings by 0.09 eV or less, though it tends to move a layered host's further. Searching 61 defects again, with three times the random moves, found a lower state in HSE06 for 5 of them, by 0.2 to 0.5 eV, and at 7 of 183 stable charges.", "definitions": "The two parts are nearest neighbours of their kinds of site, and an interstitial lies beside its partner or on an atom beside it. A binding energy is the separate parts' energy less the pair's, so it's positive where they attract. At a fixed charge the parts share it in the cheapest way that their counted states allow, which may leave a hole (h⁺) or an electron (e⁻) to the crystal. At a given Fermi level each has its own stable charge, and electrons come and go at that level. A neutral defect is the lowest of its neutral state and its charged ones with their carriers given to the crystal, at the band's edge or self-trapped. Each charge has the lowest sites, shape and spin that were found for it, so a level may join states on unlike sites. Levels are thermodynamic. Stable charges, structures and unlabelled values are HSE06's. A level at or just beyond an edge is of a localised state, and may lie inside the real gap, above all where HSE06's is too narrow. Another functional's values are for the same charges, from its own valence band, and may lie outside its own gap. They're left out where no such state was obtained in it, or its lowest isn't counted. A state isn't counted if a carrier has over 30% of its weight spread on the far half of the atoms, so shallow, hydrogen-like levels are missing, and such a donor or acceptor shows as charged across the gap. Nor is one in which the host breaks down at an extreme charge, by joining its anions with more holes than the parts bring or by further atoms leaving their sites, though most that have a milder charge's shape do count, as do most pairs with v_O at +2. Such states weren't searched in full. A state's energy is its cell's less the perfect cell's, with its electrons exchanged at the valence band's top and no reservoir for its atoms. Its nearest atoms are in Å from its middle. An atom's moment is the spin in its share of the cell, which can be a neighbour's dangling bond's. A small v is a vacancy.", "notes_with_values_in_HSE06_unless_they_name_another_method": [], "band_gap_eV": {"HSE06": 1.14, "r2SCAN": 0.77}, "binding_energies": {"at_fixed_charge": [{"reaction": "B_Si(-1) + P_Si(+1) → B_Si–P_Si(0)", "binding_eV": {"HSE06": 0.31, "r2SCAN": 0.3, "r2SCAN_in_the_large_cell": 0.29}}], "by_fermi_level_in_HSE06": [{"fermi_level": "the valence band's top", "reaction": "B_Si(-1) + P_Si(+1) → B_Si–P_Si(0)", "binding_eV": {"HSE06": 0.31}}, {"fermi_level": "mid-gap", "reaction": "B_Si(-1) + P_Si(+1) → B_Si–P_Si(0)", "binding_eV": {"HSE06": 0.3}}, {"fermi_level": "the conduction band's bottom", "reaction": "B_Si(-1) + P_Si(+1) → B_Si–P_Si(0)", "binding_eV": {"HSE06": 0.31}}], "between_neutral_defects_in_HSE06": {"binding_eV": {"HSE06": 1.45}, "with_their_carriers_in_the_crystal": ["B_Si(-1)", "P_Si(+1)"]}, "further_apart_in_r2SCAN": {"charge": 0, "about": "Some pairings beyond nearest neighbours, on the nearest pair's kinds of site, each relaxed once at its spin, with no search. A negative energy means that it's bound more strongly.", "pairings": [{"sites_apart_Å": 3.85, "energy_above_the_nearest_pair_eV": {"r2SCAN": -0.03}}, {"sites_apart_Å": 4.52, "energy_above_the_nearest_pair_eV": {"r2SCAN": 0.0}}, {"sites_apart_Å": 5.45, "energy_above_the_nearest_pair_eV": {"r2SCAN": 0.05}}]}}, "stable_charges_in_HSE06": [0], "charge_transition_levels": [], "parts_alone": {"B_Si": {"stable_charges_in_HSE06": [-1], "charge_transition_levels": []}, "P_Si": {"stable_charges_in_HSE06": [1], "charge_transition_levels": []}}, "states": [{"method": "HSE06, with r²SCAN's change to the finer mesh in its energy", "charge": 0, "stable_for_fermi_levels_eV": [0.0, 1.14], "net_spin_μB": 0, "structure": "One B lies on a 4-fold site of Si, with 1 P at 2.07 Å and 3 Si at 2.10 to 2.11 Å. One P lies on a 4-fold site of Si, with 1 B at 2.07 Å and 3 Si at 2.36 Å. Those two atoms are 2.07 Å apart.", "energy_eV": {"HSE06": 360.768}, "of_which_Kumagai_Oba_correction_eV": 0, "nearest_atoms": ["B 0.60 -0.60 0.60", "P -0.60 0.60 -0.60", "Si 1.83 0.58 1.83", "Si 1.83 -1.83 -0.58", "Si -0.59 -1.83 1.83", "Si -2.03 2.03 0.62", "Si -2.03 -0.62 -2.03", "Si 0.62 2.03 -2.03"]}], "search": {"charges_tried": [-2, -1, 0, 1, 2], "r2SCAN_relaxations_in_the_small_cell": 201, "r2SCAN_relaxations_in_the_main_cell": 9, "HSE06_relaxations": 1}, "host_crystal": {"lattice": "relaxed in r²SCAN", "primitive_cell_Å": ["0.0000 2.7221 -2.7221", "-2.7221 -2.7221 0.0000", "0.0000 2.7221 2.7221"], "atoms_Å": ["Si -2.0415 0.6805 -2.0416", "Si -0.6805 2.0416 2.0416"], "static_permittivity_in_r2SCAN_xx_yy_zz": [11.7, 11.7, 11.7], "supercells": {"small": {"atoms": 64, "nearest_image_Å": 10.9}, "main": {"atoms": 216, "nearest_image_Å": 16.3, "matrix": [[-3, -6, -3], [-3, 0, 3], [-3, 0, -3]], "k_point": [0.23, -0.23, -0.25]}, "large": {"atoms": 512, "nearest_image_Å": 21.8}}}, "run_times": ["search of many r²SCAN relaxations, four at a time, in the small cell, 9 runs (64 atoms): 269 to 742 s each on 16 vCPUs (AMD EPYC).", "r²SCAN relaxation, in the main cell, 13 runs: 70 to 209 s each on 8 vCPUs (AMD EPYC).", "HSE06 band edges, in the primitive cell (2 atoms): 7 s on 32 vCPUs (AMD EPYC).", "r²SCAN band edges, in the primitive cell, 2 runs (2 atoms): 6 to 14 s each on 32 vCPUs (AMD EPYC).", "HSE06 relaxation, in the main cell, 2 runs: 7 to 8 s each on one H100.", "r²SCAN single point, in the main cell on 2×2×2 k-points, 8 runs: 87 to 213 s each on 16 vCPUs (AMD EPYC).", "r²SCAN single point, in the main cell: 50 s on 8 vCPUs (AMD EPYC).", "r²SCAN relaxation, in the large cell: 113 s on 32 vCPUs (AMD EPYC).", "r²SCAN relaxation, in the large cell: 9 s on one H100."]}